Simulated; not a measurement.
{"formula": "InB4O7", "space_group": "Pmn2_1", "property": "piezoelectric response", "method": {"name": "r²SCAN, from the Berry phases and stresses of strained cells, the Born charges and the vibrations at Γ, at 0 K, with those charges from Berry phases, and with the electronic permittivity in HSE06, in its magnetic order", "program": "dft", "known_error": "In our tests of r²SCAN on three crystals like wurtzite, d₃₃ was 2 to 20% from the measured one, and a soft crystal's coefficients, or those whose electrons' and atoms' parts largely cancel, can be much further off; none of those tests was on a magnet."}, "notes": ["Perturbation theory here doesn't take r²SCAN with spin, so the electronic permittivity, on which k² and g rest in part, is HSE06's. In our tests HSE06's electronic permittivity was 5% below the measured one in MnO, and 7 to 25% below PBEsol+U's in four oxides.", "The coefficients are the independent ones of one domain, in Voigt's notation, with x along a and y in the plane of a and b. e is for a held strain, and d for a free crystal. Both change sign in the inverted crystal.", "The remaining notes are on the crystal's structure and ground state.", "r²SCAN can choose the wrong magnetic order, or give one to a crystal that really has none."], "caution": "Some of these results are doubtful; see the notes after them.", "structure": {"cell": {"a": 10.82, "b": 4.431, "c": 4.216}, "sites": [["In", "2a", 0, 0.1582, 0], ["B", "4b", 0.122, 0.6712, 0.4372], ["B", "4b", 0.2487, 0.825, 0.9085], ["O", "2a", 0, 0.767, 0.3272], ["O", "4b", 0.1364, 0.7303, 0.7692], ["O", "4b", 0.1426, 0.357, 0.3552], ["O", "4b", 0.2199, 0.8688, 0.2636]], "relaxed_in": "r²SCAN", "starting_structure": "a calculated one from the Alexandria database"}, "values": {"largest_longitudinal_e_C_per_m2": 1.92, "largest_longitudinal_d_pC_per_N": 9.0, "largest_shear_d_pC_per_N": 19.7, "size_of_hydrostatic_d_pC_per_N": 6.0, "largest_longitudinal_g_mV_m_per_N": 50.2, "largest_thickness_coupling_k2_percent": 7.9, "largest_shear_thickness_coupling_k2_percent": 16.8, "largest_clamped_film_e31f_C_per_m2": 1.78, "largest_harvesting_figure_GPa": 17.7, "e_C_per_m2": {"e15": 0.67, "e24": 1.75, "e31": 0.86, "e32": 1.22, "e33": 0.48}, "d_pC_per_N": {"d15": 5.7, "d24": 19.7, "d31": 2.0, "d32": 3.3, "d33": 0.7}, "elastic_constants_GPa": {"C11": 307, "C12": 60.8, "C13": 49.6, "C22": 320, "C23": 40.4, "C33": 364, "C44": 89.0, "C55": 119, "C66": 111}}, "ground_state": {"method": "r²SCAN", "program": "dft", "energy_above_hull_meV_per_atom": 76, "magnetic_order": "antiferromagnetic"}, "notes_on_the_results": {"notes": ["The longitudinal e is largest in size along (x, y, z) = (0.00, 0.79, 0.61), at +1.92 C/m². Of that, +0.10 comes from the electrons with the atoms held, and +1.82 from the atoms' shifts.", "A plate's most nearly longitudinal thickness vibration has a coupling k² of up to 7.9%, with the plate's normal along (x, y, z) = (0.00, 0.77, 0.64). Along it, the static permittivity with the cell held is 17.4, and the stiffness against stretching is 278 GPa. A shear thickness vibration's k² is up to 16.8%, with the normal along b. Its motion is along (x, y, z) = (0.00, 0.00, 1.00), with an e of 1.75 C/m² in size and a stiffness at zero field of 89.0 GPa. The static permittivity along that normal is 19.4.", "In a film that its substrate holds in the plane, the transverse coefficient e₃₁,f, which is the charge on its faces for a stretch in the plane, is up to 1.78 C/m² in size, with the film's normal along (x, y, z) = (0.00, 0.89, 0.45). With that normal, e₃₁,f is −1.78 C/m² for a stretch along (x, y, z) = (0.00, −0.45, 0.89), against +0.04 for one across that. Of the −1.78, −0.43 comes from the electrons with the atoms held, and −1.35 from the atoms' shifts, to which the vibration at 76 cm⁻¹ (84% In and 12% O, by kinetic energy) gives −1.23. The harvesting figure e₃₁,f²/ε is up to 17.7 GPa, with the normal along (x, y, z) = (0.00, 0.88, 0.47), where the film's relative permittivity is 20.1.", "In size, the largest longitudinal d is 9.0 pC/N, along (x, y, z) = (0.00, 0.81, 0.58). The largest voltage coefficient g of a plate with electrodes on its faces, which is d over the free crystal's permittivity, both along its normal, is 50.2 mV m/N, along (x, y, z) = (0.00, 0.77, 0.64). The largest shear coefficient of any cut is 19.7 pC/N in size, with the field along b, and the shear in a plane that contains the field. The hydrostatic coefficient, which is the polarisation that an equal pressure on all sides gives, is 6.0 pC/N in size. For a field along the polar axis, in whichever sense gives the larger result, the least of the three principal strain coefficients is 0.7 pC/N. That is no further from zero than its error of 0.8 pC/N, so its sign isn't settled.", "For comparison, the crystal was relaxed again and calculated wholly in PBEsol. Its volume there is 0.3% smaller. Its gap on the k-mesh is then 0.48 eV. That gives a largest longitudinal e of 1.50 C/m² and d of 6.7 pC/N. That relaxation, and any run in PBEsol with phonons or Berry phases, count in this record's times, but not in its values.", "The remaining notes are on the crystal's structure and ground state.", "Where a spin is spread over several atoms, as here, the gap in r²SCAN was typically about half of HSE06's in our tests."]}, "run_times": {"this_property": ["r²SCAN finite-difference Γ-point phonons with their ground state (48 atoms, 60 k-points, spin-polarised): 21 min on 16 vCPUs (Intel Xeon).", "r²SCAN single point with Berry-phase polarisation, 46 runs (48 atoms, spin-polarised): from 32 s (96 k-points) to 5.0 min (180 k-points) on 16 vCPUs, summing to 2.0 h.", "HSE06 single point (48 atoms, 24 k-points, spin-polarised): 61 s on 16 vCPUs (AMD EPYC).", "HSE06 DFPT permittivity and Born charges with their ground state (48 atoms, 24 k-points, further k-points of its own for the field's response, spin-polarised): 23 min on 32 vCPUs (Intel Xeon).", "PBEsol single point, 2 runs (48 atoms, spin-polarised): 13 s (36 k-points) and 30 s (108 k-points) on 16 vCPUs (Intel Xeon).", "PBEsol relaxation (48 atoms, 60 k-points, spin-polarised, 6 steps): 18 s on 16 vCPUs (AMD EPYC).", "PBEsol single point with band energies, 2 runs (48 atoms, 108 k-points, spin-polarised): 54 s (bands at 78 k-points) and 1.9 min (bands at 86 k-points) on 16 vCPUs.", "PBEsol DFPT Γ-point phonons, permittivity and Born charges with their ground state (48 atoms, 108 k-points, further k-points of its own for the field's response, spin-polarised): 22 min on 16 vCPUs (Intel Xeon).", "PBEsol single point with Berry-phase polarisation, 7 runs (48 atoms, 275 k-points, spin-polarised): 46 s to 2.2 min each on 16 vCPUs (Intel Xeon), summing to 8.8 min.", "Together these used 60 vCPU-hours."]}}